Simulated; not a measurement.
{"formula": "In", "space_group": "I4/mmm", "property": "relaxed structure and ground state", "method": {"name": "vdW-DF2", "program": "VASP 6.6.1", "in_general": "The crystal is relaxed with density functional theory in VASP, a plane-wave PAW code, using vdW-DF2, a nonlocal van der Waals functional, with spin. DFT starts from a learned potential's guess (PET-MAD or PET-OMat) where that lies near the starting structure, and from the starting structure too where the guess goes far. A few collinear magnetic orders are tried wherever a moment survives, and the relaxation keeps the starting symmetry unless such an order lowers it. All this is at 0 K, for perfectly ordered crystals, without zero-point energy, spin–orbit coupling or a Hubbard U. VASP gives the energies, forces and stresses, and our own optimiser moves the atoms and the cell, with the stress corrected for the finite cutoff."}, "structure": {"cell": {"a": 3.432, "c": 5.589}, "sites": [["In", "2a", 0, 0, 0]], "relaxed_in": "vdW-DF2", "starting_structure": "a measured one from the Crystallography Open Database", "before_relaxation": {"space_group": "I4/mmm", "cell": {"a": 3.251, "c": 4.947}, "sites": [["In", "2a", 0, 0, 0]]}}, "values": {"volume_Å3_per_atom": 32.92, "density_g_per_cm3": 5.79, "formation_energy_eV_per_atom": 0.0, "band_gap_eV": 0.0, "magnetic_order": "none"}, "measured": ["Measured at an unlisted temperature: a = 3.251 Å and c = 4.947 Å (Moshopoulou et al., Acta Crystallographica B, 2006; COD 2100456). The relaxed volume is 25.9% larger."], "notes_on_the_results": {"notes": ["Relaxed In: space group I4/mmm, 1 atom in the primitive cell, 32.92 Å³ per atom, 5.79 g/cm³", "Neighbours: In has 12 In (4 at 3.43 and 8 at 3.70 Å) [cuboctahedron].", "Formation energy: 0.000 eV per atom, from tetragonal In (space group I4/mmm).", "Magnetism: no moments survive from a start with parallel spins.", "Band gap (vdW-DF2): none, so it is a metal. The density of states at the Fermi level, averaged over about 0.1 eV, is 0.62 per eV per atom."]}, "run_times": {"this_calculation": ["VASP, vdW-DF2 single point (1 atom, 200 k-points, spin-polarised, light settings): 14 s on 16 vCPUs (AMD EPYC).", "The learned potential PET-OMat, finite-difference Hessian to precondition DFT's relaxation, 2 runs (1 atom): 9 s each on 4 vCPUs (AMD EPYC).", "VASP, vdW-DF2 relaxation, 2 runs (1 atom): 1.8 min (12×12×12 k-mesh, 6 steps) and 4.5 min (15×15×15 k-mesh, 7 steps) on 16 vCPUs.", "VASP, vdW-DF2 single point with band energies (1 atom, 12×12×12 k-mesh, bands at 307 k-points): 42 s on 16 vCPUs (Intel Xeon).", "Together these used 2.0 vCPU-hours."]}}